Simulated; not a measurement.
{"material": "amorphous Ni₄₁Cu₂₄Al₂₃P₁₂", "family": "amorphous metals", "design": {"base": "Ni", "second": "P", "second_percent": 12, "third": "Al", "third_percent": 23, "fourth": "Cu", "fourth_percent": 24}, "nominal_atomic_percent": {"Al": 23.0, "Cu": 24.0, "Ni": 41.0, "P": 12.0}, "method": "The learned potential PET-MAD-S 1.6 cooled 6 melts of about 100 atoms (starting temperature 1500 to 1900 K) at 17 to 21 K/ps, with its pressure corrected to DFT's, to 45% of their starting temperature, and then to 300 K in a few ps. r²SCAN then relaxed each glass's atoms and volume at 0 K. So fast a quench leaves more disorder than a real glass has, and the composition may really crystallise or unmix. VASP then calculated the cells in r²SCAN at one k-point, without spin. A cell counts as relaxed if no force is over 0.15 eV/Å. For the moduli, our DFT code relaxed the atoms of each cell further, to a tolerance of 0.01 eV/Å, in r²SCAN at one k-point, at VASP's volume and with spin treated as in VASP. In the cells that gave moduli, atoms moved by up to 0.72 Å, so some of the moduli are of a slightly different structure from the other values'. Our DFT code then relaxed the atoms again under each of six strains, at ±1%. A cell gives no moduli if an atom then moves by over 0.15 Å. The cells that stay elastic may be stiffer than the others. A standard error from two or three cells can be far too small. One k-point is coarse for a metal, so a finer mesh could move the moduli either way. The moduli are Voigt's averages, an upper bound. Neighbours are counted within the mean of their solid-angle shells (but within 0.4 Å of the sum of their covalent radii for a pair of B or P with B, Si, P or Ge), and their means are over the atoms. The mean bond length averages each kind of bond's median. The formation energy is from the elements' crystals and molecules, whose runs had their own cutoff and k-meshes, with no correction.", "check_against_measurements": {"summary": "Against measurements on amorphous metals, this method's mean error, and its root-mean-square error in a change, were: density 3% high and 9% (31 cases); Young's modulus 9% low and 17% (58 cases, and 2 with no value). Over amorphous materials of all sorts, they were 1% high and 2% for 50 bond lengths, and 1% high and 13% for 53 coordination numbers. No formation energy or thermal conductivity was compared. Magnetisations were compared almost only for alloys rich in Fe, Co and Ni. The spins start parallel, so a dilute alloy can keep a moment here and really be no ferromagnet, as Co₄₅Y₅₅ did, with 0.12 T. Moduli for which DFT relaxed the atoms under strain, as here, weren't compared with measurements. In those that were, a learned potential proposed how the atoms shift, which relaxes them less fully, and so gives stiffer values. So this record's method is probably further below measured moduli, on average, than that comparison shows.", "properties": {"density": {"bar": "missed, with an error in a change of 9%, against a bar of 5.5% and 80% for predicting no change", "least_change_taken_as_resolved": "10%"}, "Young's modulus": {"bar": "unchecked", "least_change_taken_as_resolved": "22%"}}}, "known_limit": "The mean bond length averages each kind of bond's median length, by their numbers. So it isn't a true mean, and can't show a tail of long bonds.", "caution": "Some of these results are doubtful; see the notes after them.", "density_g_per_cm3": {"mean": 6.846, "standard_error": 0.032, "cells": 6}, "youngs_modulus_gpa": {"mean": 113.971, "standard_error": 5.875, "cells": 3}, "mean_coordination": {"mean": 11.773, "standard_error": 0.057, "cells": 6}, "mean_bond_length_angstrom": {"mean": 2.539, "standard_error": 0.003, "cells": 6}, "formation_energy_ev_per_atom": {"mean": -0.324, "standard_error": 0.004, "cells": 6}, "reuss_lower_bound_on_youngs_modulus_gpa": 101.006, "neighbours": {"Al": {"Al": {"number": 2.058, "median_distance_angstrom": 2.835}, "Cu": {"number": 3.312, "median_distance_angstrom": 2.597}, "Ni": {"number": 6.051, "median_distance_angstrom": 2.502}, "P": {"number": 0.812, "median_distance_angstrom": 2.706}}, "Cu": {"Al": {"number": 3.174, "median_distance_angstrom": 2.597}, "Cu": {"number": 3.431, "median_distance_angstrom": 2.581}, "Ni": {"number": 4.139, "median_distance_angstrom": 2.578}, "P": {"number": 1.271, "median_distance_angstrom": 2.432}}, "Ni": {"Al": {"number": 3.394, "median_distance_angstrom": 2.502}, "Cu": {"number": 2.423, "median_distance_angstrom": 2.578}, "Ni": {"number": 4.626, "median_distance_angstrom": 2.623}, "P": {"number": 1.589, "median_distance_angstrom": 2.233}}, "P": {"Al": {"number": 1.556, "median_distance_angstrom": 2.706}, "Cu": {"number": 2.542, "median_distance_angstrom": 2.432}, "Ni": {"number": 5.431, "median_distance_angstrom": 2.233}}}, "notes_on_the_results": {"remarks": ["Cell 3 gave no elastic constants. An atom moved by over 0.15 Å under a strain of 1%, which doesn't count as elastic.", "Cell 4 gave no elastic constants. An atom moved by over 0.15 Å under a strain of 1%, which doesn't count as elastic.", "Cell 5 gave no elastic constants. An atom moved by over 0.15 Å under a strain of 1%, which doesn't count as elastic.", "For Al–P, over half of the pairs counted lie more than 0.4 Å beyond the sum of their covalent radii, so the figures may take in near contacts as well as bonds."]}, "run_times": ["melt and quench on the learned potential PET-MAD-S 1.6 (98 atoms): 4,758 s on 4 vCPUs (AMD EPYC).", "tight r²SCAN relaxation in our DFT code, 6 runs (98 to 102 atoms): 23 to 88 s each on 16 vCPUs (AMD EPYC, Intel Xeon).", "r²SCAN relaxations in our DFT code at a strain of each sign, 23 runs (98 to 102 atoms): 38 to 119 s each on 16 vCPUs (AMD EPYC, Intel Xeon)."]}